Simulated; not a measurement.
{"formula": "Co2SiO4", "space_group": "Pnma", "property": "relaxed structure and ground state", "method": {"name": "LDA", "program": "dft", "in_general": "The crystal is relaxed with density functional theory in a plane-wave PAW code, using LDA, the local density approximation, with spin. DFT starts from a learned potential's guess (PET-MAD or PET-OMat) where that lies near the starting structure, and from the starting structure too where the guess goes far. A few collinear magnetic orders are tried wherever a moment survives, and the relaxation keeps the starting symmetry unless such an order lowers it. All this is at 0 K, for perfectly ordered crystals, without zero-point energy, spin–orbit coupling, a Hubbard U or long-range dispersion forces.", "caveats": ["The ground state's runs didn't search the filling of the open d or f shell, so a state of lower energy, perhaps with a gap, may have been missed.", "Its PAW files were made for PBE, and in tests two programs' LDA formation energies typically differed by 0.01 eV per atom, and by 0.02 in oxides."]}, "structure": {"cell": {"a": 9.788, "b": 5.709, "c": 4.785}, "sites": [["Co", "4a", 0, 0, 0], ["Co", "4c", 0.2326, 0.25, 0.4913], ["Si", "4c", 0.4075, 0.25, 0.9253], ["O", "4c", 0.0621, 0.25, 0.7145], ["O", "4c", 0.4086, 0.25, 0.2624], ["O", "8d", 0.1644, 0.5226, 0.2744]], "relaxed_in": "LDA", "starting_structure": "a measured one from the Crystallography Open Database", "before_relaxation": {"space_group": "Pnma", "cell": {"a": 10.3, "b": 6.003, "c": 4.782}, "sites": [["Co", "4a", 0, 0, 0], ["Co", "4c", 0.2235, 0.25, 0.4914], ["Si", "4c", 0.4051, 0.25, 0.9282], ["O", "4c", 0.0513, 0.25, 0.7156], ["O", "4c", 0.408, 0.25, 0.2671], ["O", "8d", 0.1642, 0.5336, 0.2817]]}}, "values": {"volume_Å3_per_atom": 9.55, "density_g_per_cm3": 5.22, "formation_energy_eV_per_atom": -1.717, "band_gap_eV": 0.0, "magnetic_order": "antiferromagnetic", "net_spin_moment_μB_per_formula_unit": 0.0, "largest_atomic_spin_moment_μB": 2.27}, "measured": ["Measured at 300 K: a = 10.300 Å, b = 6.003 Å and c = 4.782 Å (Sazonov et al., Acta Crystallographica B, 2008; COD 2104226). The relaxed volume is 9.6% smaller. In the measured cell, the relaxed fractional coordinates put every atom within 0.12 Å of its measured place."], "notes_on_the_results": {"notes": ["Relaxed Co₂SiO₄: space group Pnma, 28 atoms in the primitive cell, 9.55 Å³ per atom, 5.22 g/cm³", "Neighbours: Co1 has 6 O (2 at 2.03, 2 at 2.07 and 2 at 2.08 Å) [CoO₆ octahedron, angles 77 to 103°]. Co2 has 6 O at 1.98 to 2.13 Å [CoO₆ octahedron, angles 75 to 103°]. Si has 4 O (1 at 1.61, 2 at 1.64 and 1 at 1.65 Å) [SiO₄ tetrahedron, angles 102 to 116°]. O1 has 1 Si at 1.65 Å and 3 Co (1 at 1.98 and 2 at 2.07 Å). O2 has 1 Si at 1.61 Å and 3 Co (2 at 2.03 and 1 at 2.04 Å). O3 has 1 Si at 1.64 Å and 3 Co (1 at 1.99, 1 at 2.08 and 1 at 2.13 Å). The shortest Co–Si distance is 2.65 Å, Co–Co 2.85 Å and Si–Si 3.46 Å.", "Formation energy: −1.717 eV per atom, from ferromagnetic hcp Co (space group P6_3/mmc), Si (space group Fd-3m) and O₂ molecules.", "Magnetism: antiferromagnetic, with no net moment. Spins are parallel out to 2.98 Å, and opposed in all of the Co1–Co2 pairs at 3.57 Å and in all at 3.63 Å. The spins form alternating (001) layers, 2.4 Å apart. The moments within atomic spheres, whose radii are about 0.4 of each atom's shortest bond and so grow with it, are Co1 ±2.18, Co2 ±2.27, O1 ±0.03, O2 ±0.13, O3 ±0.03 μB.", "This is the lowest state found from 39 collinear starts. On the structure relaxed from parallel spins, rougher runs with fewer k-points give the states these energies in meV per Co, by the share of pairs that are opposed: this order (none of Co1–Co1 at 2.86 Å, none of Co1–Co2 at 2.95 Å, all at 3.63 Å and all of Co2–Co2 at 3.75 Å), −33; none of Co1–Co1 at 2.86 Å, none of Co1–Co2 at 2.95 Å, half at 3.63 Å and half of Co2–Co2 at 3.75 Å, −28; none of Co1–Co1 at 2.86 Å, 1/4 of Co1–Co2 at 2.95 Å, 3/4 at 3.63 Å and half of Co2–Co2 at 3.75 Å, −5.2; parallel, 0; all of Co1–Co1 at 2.86 Å, half of Co1–Co2 at 2.95 Å, half at 3.63 Å and all of Co2–Co2 at 3.75 Å, +60. With each relaxed and with the full k-points, this state lies 43 meV per Co below parallel spins. The list leaves out further states, from +7.8 up.", "Band gap (LDA): none, so it is a metal. The density of states at the Fermi level, averaged over about 0.1 eV, is 0.95 per eV per atom."]}, "run_times": {"this_calculation": ["The learned potential PET-OMat, first guess at the structure, which DFT may not use (28 atoms): 12 s on 4 vCPUs (Intel Xeon).", "LDA single point, 7 runs (28 atoms): from 20 s (90 k-points, light settings) to 2.8 min (90 k-points, spin-polarised, light settings) on 4 vCPUs, summing to 10 min.", "LDA single point, 38 runs (spin-polarised): from 10 s to 3.1 min (both of those: 28 atoms, 90 k-points, light settings) on 16 vCPUs, summing to 35 min.", "LDA relaxation, 6 runs (28 atoms): from 9 s (150 k-points, 2 steps) to 9.9 min (144 k-points, spin-polarised, 10 steps) on 16 vCPUs, summing to 22 min.", "LDA single point with band energies (28 atoms, 336 k-points, bands at 258 k-points, spin-polarised): 2.0 min on 16 vCPUs (AMD EPYC).", "Together these used 16 vCPU-hours."]}}